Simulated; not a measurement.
{"formula": "Na2SnCl6", "space_group": "P2_1/c", "property": "relaxed structure and formation energy", "method": {"name": "r²SCAN+rVV10", "program": "dft"}, "notes": ["The values with spin–orbit coupling rest on a further run, with no atom moved. All the others leave it out.", "The hull is built from a list of measured and predicted phases of these elements, in the same method. Most of those were relaxed by a learned potential and then loosely by DFT, which in a few left the potential's cell as it was.", "A label such as Cl1 counts that element's sites, in the structure's order.", "The formation energy is relative to bcc Na, grey Sn and Cl₂ molecules.", "The gap of a halide in r²SCAN+rVV10 is typically 25 to 35% too narrow, by our tests."], "structure": {"cell": {"a": 6.534, "b": 6.911, "c": 11.332, "beta": 121.98}, "sites": [["Na", "4e", 0.3068, 0.0926, 0.7664], ["Sn", "2a", 0, 0, 0], ["Cl", "4e", 0.1047, 0.0393, 0.24], ["Cl", "4e", 0.2381, 0.702, 0.0637], ["Cl", "4e", 0.3594, 0.1886, 0.0571]], "relaxed_in": "r²SCAN+rVV10", "before_relaxation": {"source": "a calculated one from the Open Quantum Materials Database", "space_group": "P2_1/c", "cell": {"a": 6.744, "b": 7.031, "c": 11.801, "beta": 121.48}, "sites": [["Na", "4e", 0.3151, 0.081, 0.7779], ["Sn", "2a", 0, 0, 0], ["Cl", "4e", 0.0797, 0.0661, 0.2258], ["Cl", "4e", 0.2515, 0.7142, 0.083], ["Cl", "4e", 0.3434, 0.1928, 0.051]]}}, "values": {"formation_energy_eV_per_atom": -1.663, "energy_above_hull_meV_per_atom": 0, "cohesive_energy_eV_per_atom": 3.17, "band_gap_eV": 3.57, "gap_is_direct": false, "least_direct_gap_eV": 3.58, "density_g_per_cm3": 2.89, "volume_Å3_per_atom": 24.11, "magnetic_order": "none", "formation_energy_with_spin_orbit_eV_per_atom": -1.661, "band_gap_with_spin_orbit_eV": 3.57, "least_direct_gap_with_spin_orbit_eV": 3.58, "dimensions_of_bonding": 3, "is_polar": false, "nearest_neighbours_Å": {"Sn–Cl": 2.44, "Na–Cl": 2.8}, "neighbours": {"Na": "7 Cl at 2.80 to 3.19 Å [1 more Cl at 3.62 Å]", "Sn": "6 Cl (2 at 2.44 and 4 at 2.45 Å) [SnCl₆ octahedron]", "Cl1": "1 Sn at 2.44 Å and 2 Na at 2.80 and 2.81 Å", "Cl2": "1 Sn at 2.45 Å and 2 Na at 2.92 Å", "Cl3": "1 Sn at 2.45 Å and 3 Na (1 at 2.81, 1 at 2.98 and 1 at 3.19 Å)"}, "shortest_distances_of_other_pairs_Å": {"Na–Sn": 3.83}, "lowest_mixture_of_other_formulas": [{"formula": "SnCl4", "space_group": "P2_1/c", "share_of_atoms": 0.556, "formation_energy_eV_per_atom": -1.183, "structure_is_from": "the Materials Project"}, {"formula": "NaCl", "space_group": "Fm-3m", "share_of_atoms": 0.444, "formation_energy_eV_per_atom": -2.147, "structure_is_from": "the Materials Project"}], "energy_above_that_mixture_meV_per_atom": -52}, "notes_on_the_results": {"notes": ["DFT reaches this structure both by itself and after a learned potential has taken the relaxation's first steps. No distortion of lower symmetry was looked for, except any that an order of spins or orbitals brings, so the crystal may be unstable against one.", "Through its 7 Cl, Na shares edges with 3 Na and 3 Sn, and corners with 4 Na and 1 Sn. Through its 6 Cl, Sn shares edges with 6 Na, and corners with 2 Na.", "Learned potentials relaxed some other structures of this formula and put them higher, and DFT didn't calculate them, so one may still be lower. The nearest are in space groups P4/mnc and Fm-3m, and are estimated to lie about 50 and 100 meV per atom higher.", "The relaxed crystal is itself among the listed phases, one built by analogy with a form of K₂SnCl₆.", "No moments survive from a start with parallel spins.", "The band gap is indirect, from a point near k = (0.04, 0, −0.34) to Γ. At their nearest, the two edges' k-points lie 0.20 Å⁻¹ apart. The least direct gap lies at Γ. Here k is in the reciprocal axes of the conventional cell."], "on_the_method": {"known_error": "On compounds with a large volume per atom in our tests, it missed measured formation enthalpies by 0.06 eV per atom and volumes by 1.7% on average. Its competing phases and elements may have used any of our builds. Put on one zero, their energies agreed within 0.13 meV per atom in nine of ten, but about one magnetic run in fifty ended in another state."}}, "run_times": {"relaxation_and_ground_state": ["The learned potential PET-MAD, first guess at the structure, which DFT may not use (18 atoms): 13 s on 4 vCPUs (Intel Xeon).", "r²SCAN+rVV10 single point, 3 runs (18 atoms): from 8 s (24 k-points, spin-polarised) to 17 s (96 k-points) on 16 vCPUs (Intel Xeon), summing to 33 s.", "r²SCAN+rVV10 single point (18 atoms, 18 k-points): 16 s on 4 vCPUs (Intel Xeon).", "r²SCAN+rVV10 relaxation, 2 runs (18 atoms): 10 s (18 k-points, 5 steps) and 28 s (24 k-points, 6 steps) on 16 vCPUs (Intel Xeon).", "r²SCAN+rVV10 single point with band energies, 2 runs (18 atoms, 24 k-points): 5 s (bands at 16 k-points) and 18 s (bands at 79 k-points) on 16 vCPUs (Intel Xeon).", "r²SCAN+rVV10+SOC single point with band energies (18 atoms, 18 k-points, bands at 14 k-points): 18 s on 16 vCPUs (Intel Xeon).", "Together these used 32 vCPU-minutes."]}}